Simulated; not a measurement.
{"material": "amorphous SiO₂/largely crystalline HfO₂ with an oxide layer of 75% Ba and 25% V", "family": "dipole layers between amorphous silica and largely crystalline hafnia", "design": {"dopant": "V", "codopant": "Ba", "share": 75}, "added_cations_1e14_per_cm2": {"Ba": 5.44, "V": 1.81}, "method": "Learned potentials made this structure. NEP89 quenched the two films, and PET-MAD relaxed them, and then, with every mass set to 25 u, melted the middle of the stack at 5000 K, held it at 3200 K for 4.5 ps, cooled it to 1400 K in 9 ps and then to 100 K, and relaxed it. r²SCAN at 500 eV (PAW, Γ point, dipole correction) then relaxed it for up to 12 steps, towards 0.12 eV/Å. Atoms tagged 0 stayed where the potentials put them, and those tagged 2 moved as one body. The undoped stacks' and crystalline oxides' values were calculated beforehand in the DFT code, with the same PAW files. A threshold shift is the vacuum step of a blank, which is the same stack with a layer of HfO₂, less this stack's.", "check_against_measurements": "This method missed its check: for six elements, differences between mean shifts were 0.32 V off, where 0.25 was allowed and predicting no change gives 0.44. That supports a large change's direction, and not its size. The other quantities are unchecked. No measured shift was compared for Ba. No measured shift was compared for V.", "limits": "There is no silicon channel, gate metal or fixed charge, and the layer was put at the interface by hand. The potentials have no explicit long-range electrostatics. PET-MAD's energies favour large dipoles more than r²SCAN's do, so it probably exaggerates differences between layers. The slab's free faces can set its gap. The melt's height is fixed by an assumed volume for each oxide, which the added thickness mostly repeats.", "note": "This is one small glass. Its step scatters from glass to glass by 0.6 to 1.2 V, depending on the layer, so only the mean of many is a prediction. A state's shares are as the DFT code divides it among the atoms, and another division would give other shares.", "zero_of_the_shifts": "The blank only adds HfO₂ to HfO₂, which should shift nothing, yet its vacuum step lies 0.26 ± 0.05 V from that of the stack with no layer, for an unknown cause. So the zero of these shifts is unsure by about that much, and those from the blank were mostly more negative than the measured ones.", "threshold_shift_of_all_cells_V": {"mean": -1.229, "standard_error": 0.091, "cells": 128, "mean_from_the_stack_with_no_layer": -0.965}, "r2SCAN": {"vacuum_step_hafnia_less_silica_eV": 1.711, "slab_gap_eV": 2.209, "highest_filled_state_shares": {"O": 0.95, "Si": 0.0, "Hf": 0.05, "Ba": 0.0, "V": 0.0}, "lowest_empty_state_shares": {"O": 0.64, "Si": 0.34, "Hf": 0.0, "Ba": 0.02, "V": 0.0}, "threshold_shift_V": -3.502, "largest_force_left_eV_per_angstrom": 1.416, "dopants": {"Ba": {"effective_coordination_number": 5.64, "oxygen_bond_angstrom": 2.728, "share_of_its_oxygens_on_Si": 0.46, "share_of_its_oxygens_on_Hf": 0.39}, "V": {"effective_coordination_number": 3.9, "oxygen_bond_angstrom": 1.736, "share_of_its_oxygens_on_Si": 0.12, "share_of_its_oxygens_on_Hf": 0.38}}, "Si_O_Si_bridges": 44, "oxygens_on_one_Si": 7, "O_O_bonds": 0}, "structure_from_the_learned_potentials": {"cell_angstrom": [10.5, 10.5, 30.0], "elements": "O O Si O Si O Si O O O O Si O Si O O Si O O O O O O Si O O O O Si O O O Si Si Si O O Si O O Si O Si O O Si Si O O Si O Si Si O Si Si O O O O O O O O O O O Si O O Si Si Hf O O Hf O Hf Hf O O O O O O Hf O Hf O O O O O Hf Hf O Hf Hf O O Hf Hf O O Hf Hf Hf O O Hf O Hf O O O O O O Hf Hf O O O Hf O Hf O O O O O O O O O O O O Hf O O O Hf Hf O Ba O V Ba O Ba Ba O Ba V O O O O O Ba O O", "tags": "1110001100010010101011111100111101111010010011000101000010111001101101012222221122122222112122221221112112112121112222121212112111211111211211211111111111111111111", "positions_angstrom": [[7.224, 2.833, 10.792], [3.396, 5.669, 10.077], [2.033, 6.278, 10.691], [10.055, 2.446, 9.119], [4.059, 4.326, 6.169], [10.076, 6.903, 7.961], [3.055, 5.139, 13.291], [8.457, 1.205, 12.552], [9.13, 8.247, 6.082], [6.52, 6.773, 7.924], [8.006, 0.011, 6.014], [5.988, 8.877, 11.566], [5.602, 4.932, 6.103], [1.937, 6.441, 5.861], [1.713, 7.682, 9.843], [5.473, 0.71, 6.751], [9.799, 5.174, 10.882], [7.048, 4.171, 8.156], [6.98, 10.086, 11.162], [9.766, 10.467, 7.867], [9.258, 0.302, 10.257], [5.528, 8.262, 10.085], [3.368, 1.252, 12.204], [3.217, 3.112, 8.631], [5.972, 5.08, 10.42], [2.108, 4.198, 14.12], [3.003, 5.303, 5.323], [2.064, 6.485, 7.486], [8.51, 10.407, 11.605], [7.586, 3.489, 13.466], [1.836, 3.293, 9.418], [4.066, 6.012, 14.201], [3.913, 1.186, 6.595], [8.375, 7.629, 11.586], [7.173, 4.146, 9.808], [1.239, 1.422, 13.972], [4.031, 4.344, 12.2], [9.46, 9.825, 6.377], [8.581, 4.929, 9.908], [7.665, 1.368, 8.209], [1.809, 9.397, 6.118], [8.081, 7.706, 9.956], [6.841, 5.403, 7.1], [6.835, 9.361, 8.127], [9.138, 8.977, 12.089], [0.606, 2.712, 10.321], [6.793, 7.977, 8.983], [0.389, 10.054, 5.593], [3.007, 0.001, 5.886], [4.568, 0.643, 13.15], [3.948, 2.685, 5.877], [4.458, 4.574, 10.68], [1.074, 7.456, 8.322], [0.328, 6.162, 5.556], [9.141, 1.09, 8.883], [9.542, 6.713, 6.434], [4.114, 0.543, 14.657], [3.537, 4.511, 7.65], [4.364, 3.185, 9.767], [5.868, 1.547, 12.794], [0.653, 5.615, 10.134], [3.166, 1.264, 8.041], [1.465, 8.93, 7.681], [2.162, 6.226, 12.29], [6.885, 7.702, 12.288], [2.218, 7.992, 5.356], [1.75, 9.761, 12.412], [7.233, 2.359, 12.434], [8.254, 5.712, 6.321], [1.098, 1.466, 11.179], [6.946, 0.243, 7.257], [1.783, 0.847, 12.606], [9.85, 8.799, 24.24], [2.847, 2.301, 22.671], [8.096, 4.705, 24.666], [8.099, 0.891, 23.151], [9.845, 2.304, 22.668], [4.598, 0.891, 23.154], [4.579, 5.137, 19.177], [8.066, 1.166, 21.006], [2.847, 7.549, 22.654], [1.099, 9.943, 24.672], [8.071, 8.921, 20.769], [8.102, 9.948, 24.672], [9.849, 5.022, 22.852], [6.349, 8.8, 24.244], [6.347, 10.276, 22.862], [1.1, 6.137, 23.134], [8.195, 10.333, 17.244], [6.332, 3.922, 18.889], [4.595, 9.947, 24.677], [2.972, 1.224, 18.905], [9.854, 7.55, 22.652], [2.849, 3.555, 24.252], [6.348, 3.558, 24.248], [8.096, 2.262, 24.624], [2.839, 2.543, 20.469], [9.847, 3.556, 24.25], [9.85, 10.276, 22.856], [9.918, 6.449, 19.04], [4.611, 10.366, 19.442], [8.181, 5.153, 19.116], [4.6, 2.26, 24.628], [4.56, 3.673, 20.653], [6.352, 7.752, 20.53], [1.099, 0.89, 23.15], [9.848, 2.572, 20.505], [1.104, 6.389, 21.031], [1.098, 7.501, 24.61], [9.838, 7.803, 20.525], [1.099, 4.699, 24.668], [1.103, 5.142, 19.425], [1.121, 3.684, 20.848], [4.62, 6.375, 20.948], [6.349, 5.023, 22.846], [8.101, 7.507, 24.606], [6.344, 2.302, 22.667], [2.85, 5.02, 22.854], [2.865, 7.797, 20.517], [8.099, 6.14, 23.132], [9.966, 3.947, 18.94], [4.6, 4.704, 24.668], [8.089, 6.404, 20.946], [2.848, 8.798, 24.242], [1.159, 1.132, 20.923], [8.094, 10.402, 19.347], [1.094, 2.256, 24.625], [9.29, 6.314, 11.942], [9.506, 1.882, 15.994], [2.232, 6.674, 16.142], [6.35, 7.553, 22.654], [4.612, 8.922, 20.856], [9.809, 1.192, 19.063], [4.572, 1.143, 21.016], [6.302, 1.203, 19.015], [8.111, 3.664, 20.647], [4.602, 7.506, 24.606], [6.327, 6.473, 18.967], [6.356, 2.592, 20.496], [2.848, 10.274, 22.858], [8.047, 5.227, 17.123], [2.718, 3.904, 18.853], [4.599, 6.139, 23.133], [1.1, 10.356, 19.265], [1.122, 8.892, 20.744], [10.11, 3.459, 14.135], [6.299, 9.185, 18.949], [9.726, 0.27, 16.5], [1.942, 9.093, 15.03], [10.362, 3.719, 11.417], [2.98, 9.948, 10.165], [7.034, 3.089, 16.491], [0.936, 0.138, 17.13], [2.485, 2.266, 16.284], [3.844, 6.358, 15.977], [2.909, 9.238, 18.984], [4.486, 5.083, 17.005], [4.803, 9.576, 12.404], [2.823, 6.401, 19.071], [4.678, 7.785, 16.187], [7.229, 7.726, 16.776], [9.815, 9.705, 15.242], [9.848, 9.205, 19.018]]}, "structure_after_r2SCAN": {"cell_angstrom": [10.5, 10.5, 30.0], "elements": "O O Si O Si O Si O O O O Si O Si O O Si O O O O O O Si O O O O Si O O O Si Si Si O O Si O O Si O Si O O Si Si O O Si O Si Si O Si Si O O O O O O O O O O O Si O O Si Si Hf O O Hf O Hf Hf O O O O O O Hf O Hf O O O O O Hf Hf O Hf Hf O O Hf Hf O O Hf Hf Hf O O Hf O Hf O O O O O O Hf Hf O O O Hf O Hf O O O O O O O O O O O O Hf O O O Hf Hf O Ba O V Ba O Ba Ba O Ba V O O O O O Ba O O", "tags": "1110001100010010101011111100111101111010010011000101000010111001101101012222221122122222112122221221112112112121112222121212112111211111211211211111111111111111111", "positions_angstrom": [[7.307, 2.772, 10.667], [3.413, 5.707, 10.069], [1.995, 6.264, 10.632], [10.055, 2.446, 9.119], [4.059, 4.326, 6.169], [10.076, 6.903, 7.961], [2.833, 5.1, 13.247], [8.539, 1.181, 12.485], [9.13, 8.247, 6.082], [6.52, 6.773, 7.924], [8.006, 0.011, 6.014], [6.074, 8.847, 11.584], [5.602, 4.932, 6.103], [1.937, 6.441, 5.861], [1.704, 7.682, 9.82], [5.473, 0.71, 6.751], [9.843, 5.109, 10.881], [7.048, 4.171, 8.156], [7.066, 10.027, 11.128], [9.766, 10.467, 7.867], [9.309, 0.267, 10.219], [5.558, 8.24, 10.104], [3.488, 1.144, 12.157], [3.211, 3.134, 8.651], [5.994, 5.046, 10.446], [1.848, 4.038, 13.875], [3.003, 5.303, 5.323], [2.064, 6.485, 7.486], [8.596, 10.37, 11.582], [7.706, 3.593, 13.258], [1.808, 3.328, 9.354], [3.613, 6.095, 14.249], [3.913, 1.186, 6.595], [8.449, 7.587, 11.535], [7.203, 4.143, 9.802], [1.321, 1.015, 13.87], [3.982, 4.411, 12.217], [9.46, 9.825, 6.377], [8.602, 4.928, 9.908], [7.665, 1.368, 8.209], [1.809, 9.397, 6.118], [8.092, 7.667, 9.915], [6.841, 5.403, 7.1], [6.835, 9.361, 8.127], [9.24, 8.924, 11.971], [0.633, 2.695, 10.31], [6.793, 7.977, 8.983], [0.389, 10.054, 5.593], [3.007, 0.001, 5.886], [4.742, 0.669, 13.103], [3.948, 2.685, 5.877], [4.456, 4.605, 10.712], [1.074, 7.456, 8.322], [0.328, 6.162, 5.556], [9.141, 1.09, 8.883], [9.542, 6.713, 6.434], [4.502, 0.692, 14.666], [3.537, 4.511, 7.65], [4.342, 3.212, 9.791], [5.998, 1.599, 12.67], [0.636, 5.592, 10.036], [3.166, 1.264, 8.041], [1.465, 8.93, 7.681], [2.007, 6.207, 12.221], [6.974, 7.665, 12.283], [2.218, 7.992, 5.356], [1.882, 9.614, 12.031], [7.397, 2.379, 12.323], [8.254, 5.712, 6.321], [1.244, 1.431, 11.042], [6.946, 0.243, 7.257], [1.881, 0.687, 12.426], [9.648, 8.472, 23.463], [2.645, 1.974, 21.894], [7.894, 4.378, 23.89], [7.897, 0.564, 22.375], [9.643, 1.976, 21.891], [4.396, 0.564, 22.378], [4.427, 4.775, 18.528], [7.84, 0.849, 20.217], [2.645, 7.222, 21.878], [0.897, 9.616, 23.895], [7.846, 8.607, 20.006], [7.9, 9.62, 23.896], [9.647, 4.695, 22.075], [6.147, 8.473, 23.467], [6.145, 9.949, 22.086], [0.898, 5.81, 22.358], [7.887, 10.151, 16.451], [6.1, 3.576, 18.13], [4.393, 9.62, 23.9], [2.774, 0.932, 18.199], [9.652, 7.222, 21.875], [2.647, 3.228, 23.476], [6.146, 3.231, 23.471], [7.894, 1.934, 23.847], [2.632, 2.233, 19.768], [9.645, 3.228, 23.473], [9.648, 9.949, 22.079], [9.703, 6.12, 18.288], [4.375, 10.04, 18.685], [7.968, 4.853, 18.321], [4.398, 1.932, 23.851], [4.385, 3.328, 19.98], [6.152, 7.44, 19.782], [0.897, 0.563, 22.373], [9.656, 2.266, 19.715], [0.966, 6.077, 20.216], [0.896, 7.174, 23.834], [9.609, 7.487, 19.762], [0.897, 4.372, 23.891], [0.905, 4.84, 18.632], [0.88, 3.39, 20.069], [4.393, 6.062, 20.176], [6.147, 4.696, 22.07], [7.899, 7.18, 23.829], [6.142, 1.975, 21.891], [2.648, 4.692, 22.077], [2.641, 7.493, 19.745], [7.897, 5.813, 22.356], [9.838, 3.622, 18.044], [4.398, 4.377, 23.892], [7.872, 6.086, 20.17], [2.646, 8.471, 23.466], [0.92, 0.843, 20.151], [7.876, 10.075, 18.58], [0.892, 1.929, 23.848], [9.352, 6.285, 11.915], [9.233, 1.734, 15.337], [1.404, 6.196, 15.862], [6.148, 7.225, 21.877], [4.397, 8.598, 20.071], [9.544, 0.897, 18.264], [4.386, 0.811, 20.248], [6.059, 0.889, 18.226], [7.935, 3.351, 19.805], [4.4, 7.179, 23.829], [6.151, 6.148, 18.208], [6.162, 2.242, 19.751], [2.646, 9.947, 22.082], [7.842, 4.891, 16.35], [2.565, 3.622, 18.208], [4.397, 5.811, 22.356], [0.861, 10.044, 18.544], [0.88, 8.575, 20.005], [9.752, 4.285, 14.928], [6.078, 8.856, 18.166], [9.482, 0.126, 15.816], [1.564, 8.789, 14.607], [10.418, 3.681, 11.409], [3.201, 9.862, 10.022], [6.641, 2.256, 15.899], [0.678, -0.118, 16.46], [2.468, 2.138, 15.811], [3.116, 6.191, 16.048], [2.637, 8.96, 18.282], [4.136, 4.822, 16.449], [4.947, 9.556, 12.47], [2.686, 6.153, 18.151], [3.844, 7.701, 16.111], [6.492, 7.462, 16.01], [9.59, 9.59, 14.531], [9.611, 8.899, 18.257]]}, "run_times": ["melt and quench of 2 cells with the learned potential PET-MAD, 64 runs (163 atoms): 2,195 to 5,053 s each on 4 vCPUs (AMD EPYC, Intel Xeon).", "r²SCAN relaxation, 128 runs (163 atoms): 127 to 901 s each on 16 vCPUs (AMD EPYC, Intel Xeon).", "HSE06 single point, 4 runs (163 atoms): 440 to 866 s each on 16 vCPUs (AMD EPYC, Intel Xeon)."]}